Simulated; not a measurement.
{"formula": "K2TcN3", "space_group": "Cmcm", "property": "band gap", "method": {"name": "HSE06, without phonons or spin–orbit coupling, but for the values that name the coupling", "program": "dft", "known_error": "In our tests on 150 semiconductors to which it gave 1 to 4 eV, HSE06 missed the measured gap by 0.3 eV on average, and was up to about 1 eV too narrow in ionic ones."}, "notes": ["HSE06's band edges were sought on its k-mesh, at points where the ground state's bands lie at or near their edges, and where its own levels pointed to a narrower gap. So a place that symmetry doesn't fix is usually taken from those bands, and is only rough.", "Coordinates of k are in the reciprocal axes of the conventional cell."], "structure": {"cell": {"a": 11.836, "b": 6.79, "c": 5.977}, "sites": [["K", "8g", 0.1516, 0.2879, 0.25], ["Tc", "4c", 0, 0.8345, 0.25], ["N", "4a", 0, 0, 0], ["N", "8g", 0.1201, 0.6886, 0.25]], "relaxed_in": "r²SCAN", "starting_structure": "a calculated one from the Alexandria database"}, "values": {"band_gap_eV": 1.21, "gap_type": "indirect", "valence_top_at": "near k = (0, 0.52, 0)", "conduction_bottom_at": "zone-boundary point k = (1, 0, 0)", "least_direct_gap_eV": 1.31, "least_direct_gap_at": "Γ", "band_gap_with_spin_orbit_eV": 1.21}, "ground_state": {"method": "r²SCAN", "program": "dft", "energy_above_hull_meV_per_atom": 12, "band_gap_eV": 0.62, "magnetic_order": "none"}, "notes_on_the_results": {"notes": ["Spin–orbit coupling doesn't change the gap in r²SCAN on this structure, and so is taken not to change HSE06's.", "The remaining notes are on the crystal's structure and ground state.", "The crystal's relaxation began in space group Cmc2_1 with 12 atoms in the primitive cell, and ended within 0.03 Å of the higher symmetry of space group Cmcm."]}, "run_times": {"this_property": ["HSE06 single point with band energies (12 atoms, 64 k-points, bands at 3 k-points): 40 s on 16 vCPUs (Intel Xeon).", "r²SCAN+SOC single point with band energies (12 atoms, 72 k-points, with a search for the band edges over many further k-points): 21 s on 16 vCPUs (Intel Xeon).", "Together these used 16 vCPU-minutes.", "Of these, the runs added for a study of the band edges with spin–orbit coupling (methods run: r²SCAN+SOC) used 5.6 vCPU-minutes.", "A calculation may also rest on runs that weren't added for it."]}}